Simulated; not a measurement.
{"formula": "Cs2NaLuAt6", "space_group": "Fm-3m", "property": "spin–orbit splittings at the band edges", "method": {"name": "r²SCAN with spin–orbit coupling", "program": "dft", "known_error": "In our tests on 11 semiconductors with no atom heavier than tellurium, r²SCAN's split-off energies were typically 5% under the measured ones (in Carrier and Wei, arXiv:cond-mat/0403409), while its gaps are usually too narrow, and its spin splittings have had only one test against measurement (Sakano et al., arXiv:1205.3005)."}, "notes": ["The bands, and so the gap, were made self-consistent with spin–orbit coupling, with no atom moved.", "The crystal has an inversion, which with time reversal keeps every level twofold, so no band's spins are split.", "The remaining notes are on the crystal's structure and ground state.", "Nearly all the compounds of At from which the hull is built are copies of like elements' compounds, so a missing competing phase is likelier than usual.", "Spin–orbit coupling, left out unless a result names it, is strong in At. In our r²SCAN tests it raised four astatides' formation energies by 0.2 eV per At atom, lowered KAtF₄'s by as much, and narrowed the astatides' gaps by up to 0.9 eV.", "The gap in r²SCAN+rVV10 is typically 20 to 30% too narrow, by our tests.", "With spin–orbit coupling a gap in r²SCAN+rVV10 is usually too narrow, so it needn't be nearer the real one than the gap without."], "structure": {"cell": {"a": 12.348}, "sites": [["Cs", "8c", 0.25, 0.25, 0.25], ["Na", "4a", 0, 0, 0], ["Lu", "4b", 0.5, 0.5, 0.5], ["At", "24e", 0.2543, 0, 0]], "relaxed_in": "r²SCAN+rVV10", "starting_structure": "a guess, made by putting other elements into another crystal's structure, with its cell estimated from like compounds, by learned potentials and a fit to DFT's volumes"}, "values": {"r²SCAN_gap_without_the_coupling_eV": 3.25, "r²SCAN_gap_with_the_coupling_eV": 2.65, "valence_top_at": "Γ", "conduction_bottom_at": "Γ", "valence_spin_splitting_meV": 0, "valence_spin_splitting_coefficient_α_eV_Å": 0, "conduction_spin_splitting_meV": 0, "conduction_spin_splitting_coefficient_α_eV_Å": 0}, "ground_state": {"method": "r²SCAN+rVV10", "program": "dft", "energy_above_hull_meV_per_atom": 25, "magnetic_order": "none"}, "notes_on_the_results": {"notes": ["Without the coupling, the valence edge at Γ is a threefold level. With it, the second pair of levels there lies under 1 meV lower than the first, and the third 21 meV lower. The closest fit to one threefold level has a split-off energy of 21 meV. That doesn't count as a value, since without the coupling another level lies only 299 meV beyond it, and may be among those pairs.", "Without the coupling, the conduction edge isn't a threefold level that lies clear of the other bands, so it gets no split-off energy."]}, "run_times": {"this_property": ["r²SCAN single point, 2 runs (10 atoms): 4 s (3×3×3 k-mesh) and 8 s (5×5×5 k-mesh) on 4 vCPUs (AMD EPYC).", "r²SCAN single point with band energies, 2 runs (10 atoms, 3×3×3 k-mesh): 5 s (bands at 2 k-points) and 11 s (bands at 22 k-points) on 4 vCPUs (AMD EPYC).", "r²SCAN+SOC single point with band energies (10 atoms, 3×3×3 k-mesh, with a search for the band edges over many further k-points): 77 s on 16 vCPUs (AMD EPYC).", "Together these used 22 vCPU-minutes."]}}